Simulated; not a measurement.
{"formula": "MgPdCu2", "space_group": "P4/mmm", "property": "electric field gradients and quadrupole couplings", "method": {"name": "r²SCAN", "program": "our DFT code", "known_error": "In our tests on 74 crystals, 83 quadrupole couplings of various elements lay typically 10% from the measured ones, and within 25% four times in five, though small ones can be far off."}, "notes": ["The gradients are for atoms at rest. Vzz is the tensor's principal value of largest size. A coupling is the size of eQVzz/h, for the isotope's tabulated quadrupole moment Q (Stone, IAEA, INDC(NDS)-0833, 2021).", "The gradient at Pd is what is left of large parts that cancel. In our repeats of gradients over 0.3 × 10²¹ V/m² that passed our other checks, our DFT code's and VASP's sizes differed by over a quarter at 3 of 36 sites of Pd and 12 of 55 of Pt."], "caution": "Some of these results are doubtful; see the notes after them.", "values": {"sites": {"Mg": {"Vzz_1e21_V_per_m2": 0.74, "asymmetry": 0.0, "isotope": "25Mg", "quadrupole_coupling_size_MHz": 3.54, "highest_NQR_line_MHz": 1.06}, "Pd": {"Vzz_1e21_V_per_m2": -5.68, "asymmetry": 0.0, "isotope": "105Pd", "quadrupole_coupling_size_MHz": 90.7, "highest_NQR_line_MHz": 27.2}, "Cu": {"Vzz_1e21_V_per_m2": 3.53, "asymmetry": 0.71, "Vzz_axis": "at right angles to c", "isotope": "63Cu", "quadrupole_coupling_size_MHz": 18.8, "highest_NQR_line_MHz": 10.2}}}, "structure": {"cell": {"a": 3.741, "c": 3.869}, "sites": [["Mg", "1a", 0, 0, 0], ["Pd", "1c", 0.5, 0.5, 0], ["Cu", "2e", 0, 0.5, 0.5]], "relaxed_in": "r²SCAN", "starting_structure": "a calculated one from the Alexandria database"}, "ground_state": {"method": "r²SCAN", "program": "our DFT code", "energy_above_hull_meV_per_atom": 64, "magnetic_order": "none"}, "notes_on_the_results": {"notes": ["By Löwdin's projections, Cu's d orbitals hold 9.82 electrons, and dxy + dx²−y² − (dxz + dyz)/2 − dz² is −0.01, with z along the axis of Vzz. These counts move charge from anions to cations, so they compare only between sites with like neighbours, and to about 0.03 electron. A positive imbalance makes Vzz more positive, but uneven p orbitals, which aren't counted, often outweigh it.", "At Mg and Pd, a coarser mesh of k-points may change the gradient by up to a quarter, or by 0.04 × 10²¹ V/m² where it is small."]}, "run_times": {"this_property": ["Our DFT code, r²SCAN single point with electric field gradients (4 atoms, 17,640 k-points): 18 s on 16 vCPUs (AMD EPYC).", "Our DFT code, r²SCAN single point with electric field gradients (4 atoms, 7,168 k-points): 32 s on 4 vCPUs (AMD EPYC).", "Our DFT code, r²SCAN single point (4 atoms, 3,920 k-points): 25 s on 4 vCPUs (AMD EPYC).", "Together these used 8.6 vCPU-minutes."]}}